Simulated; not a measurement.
{"formula": "MoZn", "space_group": "P2_1/m", "property": "plasma frequency and Fermi velocity", "method": {"name": "r²SCAN", "program": "The DFT code and BoltzTraP2 26.3.1", "known_error": "In our tests on 28 metals, its plasma frequencies missed the measured ones by 13% in the median and were mostly too high, most of all in the magnets Fe and FeSn, at 1.7 and 2.6 times the measured."}, "notes": ["BoltzTraP2 interpolated the bands from 2562 irreducible k-points. The sums over the Fermi surface are at 300 K, without spin–orbit coupling. The plasma frequency is Drude's, unscreened. All electrons are taken to have one mean free path λ, which isn't calculated. Correlations that make electrons heavier are left out."], "values": {"plasma_frequency_eV": 4.31, "rms_fermi_velocity_1e5_m_per_s": 5.06, "resistivity_times_mean_free_path_1e-16_ohm_m2": 14.5, "lowest_plasma_frequency_eV": 3.62, "highest_plasma_frequency_eV": 4.65, "resistivity_times_mean_free_path_along_best_axis_1e-16_ohm_m2": 12.1, "resistivity_times_mean_free_path_along_worst_axis_1e-16_ohm_m2": 20.2}, "structure": {"cell": {"a": 2.711, "b": 4.327, "c": 5.056, "beta": 96.9}, "sites": [["Mo", "2e", 0.0935, 0.25, 0.3731], ["Zn", "2e", 0.4991, 0.25, 0.8749]], "relaxed_in": "r²SCAN", "starting_structure": "a calculated one from the Alexandria database"}, "ground_state": {"method": "r²SCAN", "program": "dft", "energy_above_hull_meV_per_atom": 98, "magnetic_order": "none"}, "notes_on_the_results": {"notes": ["The plasma frequency is 4.65 eV along b, 4.57 at 20° from the normal to the bc plane and 3.62 at 6° from [10−1], with a root mean square of 4.31. On their own k-mesh, these sums have 0.41 states per eV and atom at the Fermi level.", "The resistivity times λ is 12.1 × 10⁻¹⁶ Ω m² along b, 13.4 at 22° from the normal to the bc plane and 20.2 at 5° from [10−1], with a harmonic mean of 14.5."]}, "run_times": {"this_property": ["r²SCAN single point with band energies, 3 runs (4 atoms, 768 k-points): from 19 s to 31 s (both of those: bands at 320 k-points) on 4 vCPUs (Intel Xeon), summing to 80 s.", "r²SCAN single point with band energies, 2 runs (4 atoms, 768 k-points): 9 s (bands at 995 k-points) and 12 s (bands at 2,562 k-points) on 16 vCPUs (Intel Xeon).", "BoltzTraP2, band interpolation and Boltzmann transport, 3 runs (4 atoms, 4 bands): from 8 s (368 irreducible k-points) to 39 s (2,562 irreducible k-points) on 4 vCPUs (AMD EPYC), summing to 58 s.", "Together these used 15 vCPU-minutes."]}}